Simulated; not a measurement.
{"formula": "Sc2Co2Zn", "space_group": "C2/c", "property": "electric field gradients and quadrupole couplings", "method": {"name": "r²SCAN", "program": "dft", "known_error": "In our tests on 74 crystals, none a known magnet or with a U, 83 quadrupole couplings lay typically 10% from the measured ones, but small ones can be far off, and in four salts with nearly degenerate d orbitals Fe's Mössbauer splittings were mostly 1.6 to 3 times too large."}, "notes": ["The gradients are for atoms at rest. Vzz is the tensor's principal value of largest size. A coupling is the size of eQVzz/h, for the isotope's tabulated quadrupole moment Q (Stone, IAEA, INDC(NDS)-0833, 2021).", "The gradients are those of the magnetic state, whose order, uneven filling of the orbitals or slight distortion can give a site a gradient or an asymmetry that the structure's symmetry forbids. Where it makes a site's atoms differ, the largest is given. An NQR line leaves out the hyperfine field of that order, which would split it.", "The remaining notes are on the crystal's structure and ground state.", "r²SCAN puts the magnetic metals Cr, Fe and Co too low in energy beside many of their compounds, so one that has been made can seem unstable, most of all where that element is among its competing phases.", "r²SCAN can give a metal moments that are too large, or that the real one lacks, and can choose the wrong order."], "caution": "Some of these results are doubtful; see the notes after them.", "structure": {"cell": {"a": 9.002, "b": 4.954, "c": 7.347, "beta": 106.79}, "sites": [["Sc", "8f", 0.147, 0.1555, 0.1462], ["Co", "8f", 0.1424, 0.3501, 0.5088], ["Zn", "4e", 0, 0.6568, 0.25]], "relaxed_in": "r²SCAN", "starting_structure": "a calculated one from the Alexandria database"}, "values": {"sites": {"Sc": {"Vzz_1e21_V_per_m2": 2.69, "asymmetry": 0.53, "Vzz_axis": "at 51° to its shortest bond (to Co)", "isotope": "45Sc", "quadrupole_coupling_size_MHz": 14.3, "highest_NQR_line_MHz": 2.98}, "Co": {"Vzz_1e21_V_per_m2": -1.88, "asymmetry": 0.44, "isotope": "59Co", "quadrupole_coupling_size_MHz": 19.1, "highest_NQR_line_MHz": 4.02}, "Zn": {"Vzz_1e21_V_per_m2": -6.86, "asymmetry": 0.43, "isotope": "67Zn", "quadrupole_coupling_size_MHz": 20.2, "highest_NQR_line_MHz": 5.87}}}, "ground_state": {"method": "r²SCAN", "program": "dft", "energy_above_hull_meV_per_atom": 108, "magnetic_order": "antiferromagnetic"}, "notes_on_the_results": {"notes": ["At Co and Zn, a coarser mesh of k-points may change the gradient by up to a quarter, or by 0.04 × 10²¹ V/m² where it is small.", "The remaining notes are on the crystal's structure and ground state.", "Another structure of this formula, one from Alexandria in space group Immm, lies 32 meV per atom below the crystal."]}, "run_times": {"this_property": ["r²SCAN single point with electric field gradients, 2 runs (20 atoms, spin-polarised): 69 s (280 k-points) and 2.0 min (588 k-points) on 16 vCPUs (AMD EPYC)."]}}